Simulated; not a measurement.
{"material": "amorphous Si₁O₁.₂₂N₀.₅₂ on 4H-SiC", "family": "amorphous insulators on GaN and silicon carbide", "design": {"channel": "4H-SiC", "host": "Si", "guest": "Si", "share": 0.4, "nitrogen": 0.3}, "what": "one periodic stack of amorphous Si₁O₁.₂₂N₀.₅₂ and 4H-SiC(0001), with two interfaces", "formula": "C120H24N24O58Si161", "method": "Quenched from the melt with the learned potential PET-MAD, and partly relaxed in r²SCAN with the channel's inner planes held. The barriers use this stack's line-up, HSE06 edges for the channel, and dielectric-dependent PBE0 edges for the vibrating glass. The channel is two mirrored halves, whose backs are capped with hydrogen and face each other across a gap.", "check_against_measurements": {"summary": "Barriers for holes were compared with 18 photoemission values from three groups, mostly of simple oxides on GaN. A change of insulator within one group's values was 0.63 eV off, against 1.03 eV for predicting no change, but among the metal oxides alone it was hardly better than predicting no change. Barriers for electrons failed the same check (1.6 eV off, no better than no change), and oxynitrides, the interface's own dipole and the other properties are unchecked.", "properties": {"barrier for holes": {"bar": "missed, with an error in a change of 0.63 eV, where 0.5 was allowed and predicting no change gives 1.03", "least_change_taken_as_resolved": "0.65 eV"}}, "failed": {"barrier for electrons": "an error in a change of 1.63 eV, against a bar of 0.50 and 1.60 for predicting no change"}}, "known_limit": "Against 12 measured cases on GaN and SiC, ten of this method's conduction edges were within about 0.8 eV, as often high as low. MgO's was about 3 eV too low, and that of an oxide of Al and Ti 1.5 eV too high. So a change in the barrier for electrons between insulators was no better than predicting none.", "caveats": ["By our own rule, a cell is partly crystallised if its cations' strongest Bragg peak is over half a perfect crystal's. Glassy ones have 0.15 to 0.4 of it, and some lie between.", "The hybrid's gaps of these glasses can miss those of real films by about 2 eV either way. Silica's is 9.9 eV against a measured 8.9 (Afanas'ev and Stesmans, 2000), and MgO's barriers on GaN are 2.3 eV for holes and 0.1 for electrons, against a measured 1.2 and 2.8 (Supardan and colleagues, 2019)."], "against_photoemission": "This very pair wasn't compared. In the check's SiO₂ on 4H-SiC, the insulator's conduction edge over the channel's valence edge is 0.13 eV above one group's measured value, and the barrier for holes is 0.88 eV above one group's measured value. Nitrogen moves the valence edge, and this design may miss by another amount.", "quench_ps": 13.8, "partly_crystallised": false, "strongest_bragg_peak_of_the_cations": 0.157, "barriers_ev": {"electrons": 1.652, "holes": 1.787}, "r2scan_gap_at_one_k_point_ev": 2.53, "largest_force_left_ev_angstrom": 0.104, "structure_from_learned_potential": {"lattice_angstrom": [[9.228, 5.328, 0.0], [-9.228, 5.328, 0.0], [0.0, 0.0, 45.112]], "sites_fractional": [["Si", 0.9992, 0.5031, 0.6071], ["Si", 0.1691, 0.8481, 0.6081], ["Si", 0.0025, 0.0107, 0.6063], ["Si", 0.1642, 0.34, 0.6054], ["Si", 0.3369, 0.667, 0.6086], ["Si", 0.3395, 0.1772, 0.6076], ["Si", 0.5007, 0.4992, 0.6072], ["Si", 0.679, 0.8442, 0.6136], ["Si", 0.5035, 0.0051, 0.6069], ["Si", 0.6685, 0.3324, 0.6056], ["Si", 0.8371, 0.667, 0.6087], ["Si", 0.8323, 0.1726, 0.6052], ["C", 0.17, 0.6743, 0.5959], ["C", 0.3369, 0.0073, 0.5937], ["C", 0.171, 0.1742, 0.5928], ["C", 0.3358, 0.5032, 0.5928], ["C", 0.5053, 0.8351, 0.5966], ["C", 0.504, 0.3372, 0.5927], ["C", 0.6701, 0.672, 0.5971], ["C", 0.8338, 0.0039, 0.5936], ["C", 0.6665, 0.168, 0.591], ["C", 0.8343, 0.5027, 0.593], ["C", 0.9989, 0.8377, 0.5939], ["C", 0.999, 0.3387, 0.592], ["Si", 0.1676, 0.6685, 0.5525], ["Si", 0.3339, 0.0013, 0.5518], ["Si", 0.1676, 0.1679, 0.5513], ["Si", 0.3339, 0.5006, 0.5514], ["Si", 0.5018, 0.8334, 0.553], ["Si", 0.5002, 0.3334, 0.5513], ["Si", 0.6676, 0.6687, 0.553], ["Si", 0.8324, 0.9995, 0.5519], ["Si", 0.6664, 0.1667, 0.5506], ["Si", 0.8334, 0.5004, 0.5514], ["Si", 0.9994, 0.8337, 0.5519], ["Si", 0.9995, 0.3342, 0.5509], ["C", 0.1667, 0.5, 0.5378], ["C", 0.3333, 0.8333, 0.5378], ["C", 0.1667, 1.0, 0.5378], ["C", 0.3333, 0.3333, 0.5378], ["C", 0.5, 0.6667, 0.5378], ["C", 0.5, 0.1667, 0.5378], ["C", 0.6667, 0.5, 0.5378], ["C", 0.8333, 0.8333, 0.5378], ["C", 0.6667, 1.0, 0.5378], ["C", 0.8333, 0.3333, 0.5378], ["C", 0.0, 0.6667, 0.5378], ["C", 0.0, 0.1667, 0.5378], ["Si", 0.1667, 0.5, 0.4958], ["Si", 0.3333, 0.8333, 0.4958], ["Si", 0.1667, 1.0, 0.4958], ["Si", 0.3333, 0.3333, 0.4958], ["Si", 0.5, 0.6667, 0.4958], ["Si", 0.5, 0.1667, 0.4958], ["Si", 0.6667, 0.5, 0.4958], ["Si", 0.8333, 0.8333, 0.4958], ["Si", 0.6667, 1.0, 0.4958], ["Si", 0.8333, 0.3333, 0.4958], ["Si", 0.0, 0.6667, 0.4958], ["Si", 0.0, 0.1667, 0.4958], ["C", 0.1667, 0.6667, 0.4819], ["C", 0.3333, 0.0, 0.4819], ["C", 0.1667, 0.1667, 0.4819], ["C", 0.3333, 0.5, 0.4819], ["C", 0.5, 0.8333, 0.4819], ["C", 0.5, 0.3333, 0.4819], ["C", 0.6667, 0.6667, 0.4819], ["C", 0.8333, 0.0, 0.4819], ["C", 0.6667, 0.1667, 0.4819], ["C", 0.8333, 0.5, 0.4819], ["C", 0.0, 0.8333, 0.4819], ["C", 0.0, 0.3333, 0.4819], ["Si", 0.1667, 0.6667, 0.44], ["Si", 0.3333, 0.0, 0.44], ["Si", 0.1667, 0.1667, 0.44], ["Si", 0.3333, 0.5, 0.44], ["Si", 0.5, 0.8333, 0.44], ["Si", 0.5, 0.3333, 0.44], ["Si", 0.6667, 0.6667, 0.44], ["Si", 0.8333, 0.0, 0.44], ["Si", 0.6667, 0.1667, 0.44], ["Si", 0.8333, 0.5, 0.44], ["Si", 0.0, 0.8333, 0.44], ["Si", 0.0, 0.3333, 0.44], ["C", 1.0, 0.5, 0.4262], ["C", 0.1667, 0.8333, 0.4262], ["C", 0.0, 0.0, 0.4262], ["C", 0.1667, 0.3333, 0.4262], ["C", 0.3333, 0.6667, 0.4262], ["C", 0.3333, 0.1667, 0.4262], ["C", 0.5, 0.5, 0.4262], ["C", 0.6667, 0.8333, 0.4262], ["C", 0.5, 1.0, 0.4262], ["C", 0.6667, 0.3333, 0.4262], ["C", 0.8333, 0.6667, 0.4262], ["C", 0.8333, 0.1667, 0.4262], ["Si", 1.0, 0.5, 0.3842], ["Si", 0.1667, 0.8333, 0.3842], ["Si", 0.0, 0.0, 0.3842], ["Si", 0.1667, 0.3333, 0.3842], ["Si", 0.3333, 0.6667, 0.3842], ["Si", 0.3333, 0.1667, 0.3842], ["Si", 0.5, 0.5, 0.3842], ["Si", 0.6667, 0.8333, 0.3842], ["Si", 0.5, 1.0, 0.3842], ["Si", 0.6667, 0.3333, 0.3842], ["Si", 0.8333, 0.6667, 0.3842], ["Si", 0.8333, 0.1667, 0.3842], ["C", 0.1667, 0.6667, 0.3702], ["C", 0.3333, 0.0, 0.3702], ["C", 0.1667, 0.1667, 0.3702], ["C", 0.3333, 0.5, 0.3702], ["C", 0.5, 0.8333, 0.3702], ["C", 0.5, 0.3333, 0.3702], ["C", 0.6667, 0.6667, 0.3702], ["C", 0.8333, 0.0, 0.3702], ["C", 0.6667, 0.1667, 0.3702], ["C", 0.8333, 0.5, 0.3702], ["C", 0.0, 0.8333, 0.3702], ["C", 0.0, 0.3333, 0.3702], ["H", 0.1667, 0.6667, 0.3465], ["H", 0.3333, 0.0, 0.3465], ["H", 0.1667, 0.1667, 0.3465], ["H", 0.3333, 0.5, 0.3465], ["H", 0.5, 0.8333, 0.3465], ["H", 0.5, 0.3333, 0.3465], ["H", 0.6667, 0.6667, 0.3465], ["H", 0.8333, 0.0, 0.3465], ["H", 0.6667, 0.1667, 0.3465], ["H", 0.8333, 0.5, 0.3465], ["H", 0.0, 0.8333, 0.3465], ["H", 0.0, 0.3333, 0.3465], ["Si", 0.0023, 0.5094, 0.9997], ["Si", 0.1649, 0.8385, 0.9995], ["Si", 0.9874, 0.9925, 0.9995], ["Si", 0.1673, 0.3376, 0.9993], ["Si", 0.3333, 0.6644, 0.9989], ["Si", 0.322, 0.1623, 0.9981], ["Si", 0.5022, 0.5013, 0.9997], ["Si", 0.6649, 0.8315, 0.0033], ["Si", 0.4977, 0.0004, 0.9977], ["Si", 0.668, 0.3372, 0.9998], ["Si", 0.8328, 0.6661, 0.003], ["Si", 0.834, 0.1689, 0.0009], ["C", 0.1702, 0.6726, 0.0131], ["C", 0.3334, 0.0027, 0.0129], ["C", 0.1582, 0.1647, 0.0126], ["C", 0.3349, 0.5008, 0.0139], ["C", 0.4969, 0.8338, 0.0128], ["C", 0.495, 0.3298, 0.0121], ["C", 0.6647, 0.6641, 0.016], ["C", 0.8304, 0.001, 0.0151], ["C", 0.6644, 0.167, 0.0127], ["C", 0.8337, 0.5002, 0.0148], ["C", 0.9992, 0.8343, 0.0152], ["C", 0.0011, 0.3392, 0.0131], ["Si", 0.1675, 0.668, 0.0554], ["Si", 0.3337, 0.0007, 0.0552], ["Si", 0.165, 0.1662, 0.0552], ["Si", 0.3338, 0.5002, 0.0557], ["Si", 0.4986, 0.8335, 0.0555], ["Si", 0.4985, 0.3322, 0.0551], ["Si", 0.6659, 0.6657, 0.0568], ["Si", 0.8337, 0.0005, 0.0564], ["Si", 0.6657, 0.1664, 0.0553], ["Si", 0.8336, 0.4998, 0.0563], ["Si", 0.0004, 0.834, 0.0563], ["Si", 0.0005, 0.3347, 0.0555], ["C", 0.1667, 0.5, 0.0696], ["C", 0.3333, 0.8333, 0.0696], ["C", 0.1667, 1.0, 0.0696], ["C", 0.3333, 0.3333, 0.0696], ["C", 0.5, 0.6667, 0.0696], ["C", 0.5, 0.1667, 0.0696], ["C", 0.6667, 0.5, 0.0696], ["C", 0.8333, 0.8333, 0.0696], ["C", 0.6667, 1.0, 0.0696], ["C", 0.8333, 0.3333, 0.0696], ["C", 0.0, 0.6667, 0.0696], ["C", 0.0, 0.1667, 0.0696], ["Si", 0.1667, 0.5, 0.1116], ["Si", 0.3333, 0.8333, 0.1116], ["Si", 0.1667, 1.0, 0.1116], ["Si", 0.3333, 0.3333, 0.1116], ["Si", 0.5, 0.6667, 0.1116], ["Si", 0.5, 0.1667, 0.1116], ["Si", 0.6667, 0.5, 0.1116], ["Si", 0.8333, 0.8333, 0.1116], ["Si", 0.6667, 1.0, 0.1116], ["Si", 0.8333, 0.3333, 0.1116], ["Si", 0.0, 0.6667, 0.1116], ["Si", 0.0, 0.1667, 0.1116], ["C", 0.1667, 0.6667, 0.1256], ["C", 0.3333, 0.0, 0.1256], ["C", 0.1667, 0.1667, 0.1256], ["C", 0.3333, 0.5, 0.1256], ["C", 0.5, 0.8333, 0.1256], ["C", 0.5, 0.3333, 0.1256], ["C", 0.6667, 0.6667, 0.1256], ["C", 0.8333, 0.0, 0.1256], ["C", 0.6667, 0.1667, 0.1256], ["C", 0.8333, 0.5, 0.1256], ["C", 0.0, 0.8333, 0.1256], ["C", 0.0, 0.3333, 0.1256], ["Si", 0.1667, 0.6667, 0.1675], ["Si", 0.3333, 0.0, 0.1675], ["Si", 0.1667, 0.1667, 0.1675], ["Si", 0.3333, 0.5, 0.1675], ["Si", 0.5, 0.8333, 0.1675], ["Si", 0.5, 0.3333, 0.1675], ["Si", 0.6667, 0.6667, 0.1675], ["Si", 0.8333, 0.0, 0.1675], ["Si", 0.6667, 0.1667, 0.1675], ["Si", 0.8333, 0.5, 0.1675], ["Si", 0.0, 0.8333, 0.1675], ["Si", 0.0, 0.3333, 0.1675], ["C", 1.0, 0.5, 0.1813], ["C", 0.1667, 0.8333, 0.1813], ["C", 0.0, 0.0, 0.1813], ["C", 0.1667, 0.3333, 0.1813], ["C", 0.3333, 0.6667, 0.1813], ["C", 0.3333, 0.1667, 0.1813], ["C", 0.5, 0.5, 0.1813], ["C", 0.6667, 0.8333, 0.1813], ["C", 0.5, 1.0, 0.1813], ["C", 0.6667, 0.3333, 0.1813], ["C", 0.8333, 0.6667, 0.1813], ["C", 0.8333, 0.1667, 0.1813], ["Si", 1.0, 0.5, 0.2233], ["Si", 0.1667, 0.8333, 0.2233], ["Si", 0.0, 0.0, 0.2233], ["Si", 0.1667, 0.3333, 0.2233], ["Si", 0.3333, 0.6667, 0.2233], ["Si", 0.3333, 0.1667, 0.2233], ["Si", 0.5, 0.5, 0.2233], ["Si", 0.6667, 0.8333, 0.2233], ["Si", 0.5, 1.0, 0.2233], ["Si", 0.6667, 0.3333, 0.2233], ["Si", 0.8333, 0.6667, 0.2233], ["Si", 0.8333, 0.1667, 0.2233], ["C", 0.1667, 0.6667, 0.2372], ["C", 0.3333, 0.0, 0.2372], ["C", 0.1667, 0.1667, 0.2372], ["C", 0.3333, 0.5, 0.2372], ["C", 0.5, 0.8333, 0.2372], ["C", 0.5, 0.3333, 0.2372], ["C", 0.6667, 0.6667, 0.2372], ["C", 0.8333, 0.0, 0.2372], ["C", 0.6667, 0.1667, 0.2372], ["C", 0.8333, 0.5, 0.2372], ["C", 0.0, 0.8333, 0.2372], ["C", 0.0, 0.3333, 0.2372], ["H", 0.1667, 0.6667, 0.261], ["H", 0.3333, 0.0, 0.261], ["H", 0.1667, 0.1667, 0.261], ["H", 0.3333, 0.5, 0.261], ["H", 0.5, 0.8333, 0.261], ["H", 0.5, 0.3333, 0.261], ["H", 0.6667, 0.6667, 0.261], ["H", 0.8333, 0.0, 0.261], ["H", 0.6667, 0.1667, 0.261], ["H", 0.8333, 0.5, 0.261], ["H", 0.0, 0.8333, 0.261], ["H", 0.0, 0.3333, 0.261], ["Si", 0.2582, 0.499, 0.9407], ["Si", 0.518, 0.753, 0.782], ["O", 0.1655, 0.4057, 0.7478], ["O", 0.5916, 0.6465, 0.6902], ["O", 0.9689, 0.1647, 0.9182], ["N", 0.2109, 0.5478, 0.6985], ["N", 0.1287, 0.9944, 0.909], ["N", 0.9277, 0.7711, 0.7756], ["O", 0.4895, 0.9937, 0.961], ["N", 0.6893, 0.1962, 0.9213], ["Si", 0.2069, 0.8836, 0.8957], ["Si", 0.5475, 0.527, 0.9279], ["N", 0.5935, 0.7639, 0.8727], ["O", 0.1348, 0.5005, 0.9197], ["O", 0.367, 0.6488, 0.766], ["O", 0.6609, 0.745, 0.7717], ["O", 0.7473, 0.6866, 0.8317], ["O", 0.3301, 0.6441, 0.9623], ["O", 0.6689, 0.3104, 0.6414], ["Si", 0.4992, 0.0399, 0.8665], ["O", 0.9274, 0.5531, 0.8265], ["Si", 0.5559, 0.0353, 0.8022], ["O", 0.502, 0.1937, 0.8675], ["O", 0.8764, 0.9814, 0.8777], ["O", 0.8379, 0.1291, 0.7587], ["O", 0.7177, 0.0727, 0.8117], ["Si", 0.0256, 0.9205, 0.7134], ["O", 0.6787, 0.3372, 0.7406], ["O", 0.2218, 0.2902, 0.8145], ["Si", 0.6157, 0.712, 0.8415], ["Si", 0.035, 0.5711, 0.9285], ["O", 0.8487, 0.6483, 0.6452], ["O", 0.9907, 0.5073, 0.6436], ["N", 0.5398, 0.371, 0.6954], ["O", 0.678, 0.8212, 0.9679], ["O", 0.1137, 0.7306, 0.9134], ["Si", 0.2762, 0.4465, 0.7189], ["N", 0.4005, 0.9586, 0.8998], ["O", 0.1879, 0.8256, 0.7958], ["Si", 0.7955, 0.7914, 0.9513], ["N", 0.3746, 0.4894, 0.9148], ["O", 0.1481, 0.3652, 0.6407], ["N", 0.5884, 0.402, 0.9121], ["O", 0.5217, 0.0247, 0.6426], ["Si", 0.9886, 0.9581, 0.772], ["N", 0.9631, 0.9966, 0.7378], ["N", 0.7274, 0.8827, 0.6527], ["Si", 0.5433, 0.0164, 0.9262], ["N", 0.1135, 0.6373, 0.7478], ["O", 0.1697, 0.0558, 0.7757], ["N", 0.4302, 0.9741, 0.8309], ["Si", 0.811, 0.133, 0.9305], ["N", 0.6536, 0.1681, 0.694], ["O", 0.3334, 0.6398, 0.6451], ["O", 0.6963, 0.6895, 0.9235], ["O", 0.1585, 0.031, 0.6927], ["Si", 0.8754, 0.1422, 0.7965], ["Si", 0.6694, 0.3214, 0.7045], ["Si", 0.7215, 0.8097, 0.6872], ["O", 0.8427, 0.1698, 0.9653], ["O", 0.8279, 0.6715, 0.967], ["Si", 0.8437, 0.0497, 0.7271], ["O", 0.5119, 0.5049, 0.9634], ["O", 0.4451, 0.4145, 0.8645], ["O", 0.8816, 0.8195, 0.6933], ["Si", 0.7448, 0.6498, 0.7689], ["O", 0.8234, 0.4673, 0.6925], ["N", 0.3293, 0.1844, 0.6465], ["Si", 0.1325, 0.3222, 0.8408], ["O", 0.5677, 0.1836, 0.7888], ["N", 0.6961, 0.4947, 0.7905], ["O", 0.4312, 0.4931, 0.7347], ["O", 0.1834, 0.3598, 0.9632], ["O", 0.2091, 0.045, 0.8303], ["N", 0.6747, 0.9609, 0.9205], ["Si", 0.2469, 0.4902, 0.6645], ["Si", 0.5694, 0.5232, 0.7141], ["O", 0.6839, 0.3613, 0.9644], ["Si", 0.7101, 0.3614, 0.929], ["Si", 0.1238, 0.6297, 0.7107], ["Si", 0.9169, 0.5724, 0.666], ["O", 0.8704, 0.4806, 0.9167], ["O", 0.1596, 0.8623, 0.9634], ["Si", 0.4169, 0.341, 0.6678], ["O", 0.1139, 0.8608, 0.7338], ["N", 0.8208, 0.1701, 0.643], ["Si", 0.0319, 0.0911, 0.8942], ["O", 0.1654, 0.8926, 0.6432], ["O", 0.5207, 0.906, 0.7785], ["Si", 0.9677, 0.4392, 0.811], ["N", 0.0181, 0.0444, 0.6441], ["O", 0.2771, 0.1361, 0.9621], ["N", 0.9639, 0.0459, 0.8014], ["N", 0.9658, 0.9563, 0.9603], ["Si", 0.5552, 0.3592, 0.8752], ["O", 0.4873, 0.472, 0.6428], ["O", 0.652, 0.0421, 0.8676], ["Si", 0.1347, 0.99, 0.9476], ["Si", 0.1543, 0.1216, 0.8072], ["Si", 0.6645, 0.1647, 0.658], ["Si", 0.7687, 0.5455, 0.826], ["Si", 0.8781, 0.0638, 0.6595], ["O", 0.6942, 0.4427, 0.8538], ["Si", 0.2478, 0.9148, 0.8279], ["O", 0.1326, 0.5369, 0.7989], ["O", 0.1807, 0.8404, 0.8602], ["O", 0.9157, 0.1218, 0.6942], ["Si", 0.7009, 0.9311, 0.8841], ["Si", 0.167, 0.0371, 0.6573], ["O", 0.7126, 0.5948, 0.7349], ["Si", 0.6903, 0.3402, 0.7753], ["O", 0.8488, 0.3613, 0.7847], ["O", 0.7, 0.902, 0.7147], ["N", 0.298, 0.3853, 0.6853], ["O", 0.5052, 0.6961, 0.816], ["Si", 0.1947, 0.5514, 0.7662], ["N", 0.149, 0.2395, 0.8733], ["O", 0.2444, 0.4829, 0.8552], ["N", 0.9744, 0.2902, 0.8233], ["Si", 0.3056, 0.4126, 0.8807], ["O", 0.0592, 0.6895, 0.6867], ["O", 0.0149, 0.5434, 0.9642], ["Si", 0.0879, 0.7732, 0.7653]]}, "structure_after_r2scan": {"lattice_angstrom": [[9.228, 5.328, 0.0], [-9.228, 5.328, 0.0], [0.0, 0.0, 45.112]], "sites_fractional": [["Si", 0.9986, 0.4996, 0.6072], ["Si", 0.1682, 0.8439, 0.6081], ["Si", 0.0021, 0.0071, 0.6066], ["Si", 0.1644, 0.3379, 0.6055], ["Si", 0.3365, 0.6639, 0.6089], ["Si", 0.338, 0.173, 0.6076], ["Si", 0.4999, 0.4954, 0.6074], ["Si", 0.6779, 0.8398, 0.6135], ["Si", 0.5023, 0.0016, 0.6068], ["Si", 0.6681, 0.3289, 0.6056], ["Si", 0.8365, 0.6628, 0.6088], ["Si", 0.8324, 0.1687, 0.6055], ["C", 0.1696, 0.6713, 0.5962], ["C", 0.336, 0.0037, 0.5936], ["C", 0.1703, 0.1715, 0.593], ["C", 0.3361, 0.5008, 0.5929], ["C", 0.5046, 0.8324, 0.5966], ["C", 0.5035, 0.334, 0.5929], ["C", 0.6693, 0.6683, 0.5974], ["C", 0.8336, 0.0005, 0.5937], ["C", 0.6665, 0.165, 0.5911], ["C", 0.8336, 0.4993, 0.593], ["C", 0.9981, 0.8342, 0.594], ["C", 0.9986, 0.3356, 0.5921], ["Si", 0.1674, 0.6679, 0.5526], ["Si", 0.3338, 0.0008, 0.5518], ["Si", 0.1675, 0.1676, 0.5514], ["Si", 0.334, 0.5001, 0.5515], ["Si", 0.5016, 0.8327, 0.553], ["Si", 0.5001, 0.3327, 0.5514], ["Si", 0.6673, 0.6678, 0.5531], ["Si", 0.8325, 0.999, 0.5519], ["Si", 0.6666, 0.1663, 0.5507], ["Si", 0.8333, 0.4997, 0.5515], ["Si", 0.9991, 0.833, 0.552], ["Si", 0.9992, 0.3336, 0.551], ["C", 0.1667, 0.5, 0.5378], ["C", 0.3333, 0.8333, 0.5378], ["C", 0.1667, 1.0, 0.5378], ["C", 0.3333, 0.3333, 0.5378], ["C", 0.5, 0.6667, 0.5378], ["C", 0.5, 0.1667, 0.5378], ["C", 0.6667, 0.5, 0.5378], ["C", 0.8333, 0.8333, 0.5378], ["C", 0.6667, 1.0, 0.5378], ["C", 0.8333, 0.3333, 0.5378], ["C", 0.0, 0.6667, 0.5378], ["C", 0.0, 0.1667, 0.5378], ["Si", 0.1667, 0.5, 0.4958], ["Si", 0.3333, 0.8333, 0.4958], ["Si", 0.1667, 1.0, 0.4958], ["Si", 0.3333, 0.3333, 0.4958], ["Si", 0.5, 0.6667, 0.4958], ["Si", 0.5, 0.1667, 0.4958], ["Si", 0.6667, 0.5, 0.4958], ["Si", 0.8333, 0.8333, 0.4958], ["Si", 0.6667, 1.0, 0.4958], ["Si", 0.8333, 0.3333, 0.4958], ["Si", 0.0, 0.6667, 0.4958], ["Si", 0.0, 0.1667, 0.4958], ["C", 0.1667, 0.6667, 0.4819], ["C", 0.3333, 0.0, 0.4819], ["C", 0.1667, 0.1667, 0.4819], ["C", 0.3333, 0.5, 0.4819], ["C", 0.5, 0.8333, 0.4819], ["C", 0.5, 0.3333, 0.4819], ["C", 0.6667, 0.6667, 0.4819], ["C", 0.8333, 0.0, 0.4819], ["C", 0.6667, 0.1667, 0.4819], ["C", 0.8333, 0.5, 0.4819], ["C", 0.0, 0.8333, 0.4819], ["C", 0.0, 0.3333, 0.4819], ["Si", 0.1667, 0.6667, 0.44], ["Si", 0.3333, 0.0, 0.44], ["Si", 0.1667, 0.1667, 0.44], ["Si", 0.3333, 0.5, 0.44], ["Si", 0.5, 0.8333, 0.44], ["Si", 0.5, 0.3333, 0.44], ["Si", 0.6667, 0.6667, 0.44], ["Si", 0.8333, 0.0, 0.44], ["Si", 0.6667, 0.1667, 0.44], ["Si", 0.8333, 0.5, 0.44], ["Si", 0.0, 0.8333, 0.44], ["Si", 0.0, 0.3333, 0.44], ["C", 1.0, 0.5, 0.4262], ["C", 0.1667, 0.8333, 0.4262], ["C", 0.0, 0.0, 0.4262], ["C", 0.1667, 0.3333, 0.4262], ["C", 0.3333, 0.6667, 0.4262], ["C", 0.3333, 0.1667, 0.4262], ["C", 0.5, 0.5, 0.4262], ["C", 0.6667, 0.8333, 0.4262], ["C", 0.5, 1.0, 0.4262], ["C", 0.6667, 0.3333, 0.4262], ["C", 0.8333, 0.6667, 0.4262], ["C", 0.8333, 0.1667, 0.4262], ["Si", 1.0, 0.5, 0.3842], ["Si", 0.1667, 0.8333, 0.3842], ["Si", 0.0, 0.0, 0.3842], ["Si", 0.1667, 0.3333, 0.3842], ["Si", 0.3333, 0.6667, 0.3842], ["Si", 0.3333, 0.1667, 0.3842], ["Si", 0.5, 0.5, 0.3842], ["Si", 0.6667, 0.8333, 0.3842], ["Si", 0.5, 1.0, 0.3842], ["Si", 0.6667, 0.3333, 0.3842], ["Si", 0.8333, 0.6667, 0.3842], ["Si", 0.8333, 0.1667, 0.3842], ["C", 0.1667, 0.6667, 0.3702], ["C", 0.3333, 0.0, 0.3702], ["C", 0.1667, 0.1667, 0.3702], ["C", 0.3333, 0.5, 0.3702], ["C", 0.5, 0.8333, 0.3702], ["C", 0.5, 0.3333, 0.3702], ["C", 0.6667, 0.6667, 0.3702], ["C", 0.8333, 0.0, 0.3702], ["C", 0.6667, 0.1667, 0.3702], ["C", 0.8333, 0.5, 0.3702], ["C", 0.0, 0.8333, 0.3702], ["C", 0.0, 0.3333, 0.3702], ["H", 0.1667, 0.6667, 0.3465], ["H", 0.3333, 0.0, 0.3465], ["H", 0.1667, 0.1667, 0.3465], ["H", 0.3333, 0.5, 0.3465], ["H", 0.5, 0.8333, 0.3465], ["H", 0.5, 0.3333, 0.3465], ["H", 0.6667, 0.6667, 0.3465], ["H", 0.8333, 0.0, 0.3465], ["H", 0.6667, 0.1667, 0.3465], ["H", 0.8333, 0.5, 0.3465], ["H", 0.0, 0.8333, 0.3465], ["H", 0.0, 0.3333, 0.3465], ["Si", 0.0008, 0.5046, 0.9999], ["Si", 0.1642, 0.8344, 0.9998], ["Si", 0.9868, 0.9892, 0.9994], ["Si", 0.1665, 0.3339, 0.9995], ["Si", 0.3322, 0.6603, 0.9988], ["Si", 0.3214, 0.1587, 0.9982], ["Si", 0.5016, 0.4978, 0.9998], ["Si", 0.6642, 0.8281, 0.0031], ["Si", 0.4968, 0.9962, 0.9981], ["Si", 0.667, 0.3334, 0.9999], ["Si", 0.8321, 0.6627, 0.0032], ["Si", 0.8329, 0.1653, 0.0007], ["C", 0.1691, 0.6687, 0.013], ["C", 0.3329, 0.9994, 0.013], ["C", 0.158, 0.1621, 0.0126], ["C", 0.3343, 0.4975, 0.0139], ["C", 0.4962, 0.83, 0.0128], ["C", 0.4945, 0.3268, 0.0121], ["C", 0.6639, 0.6611, 0.016], ["C", 0.8295, 0.9982, 0.015], ["C", 0.6638, 0.1639, 0.0127], ["C", 0.8327, 0.4969, 0.0148], ["C", 0.9986, 0.8312, 0.0153], ["C", 1.0, 0.3353, 0.0131], ["Si", 0.1675, 0.6674, 0.0554], ["Si", 0.3336, 0.0002, 0.0552], ["Si", 0.1646, 0.1655, 0.0552], ["Si", 0.3338, 0.4997, 0.0556], ["Si", 0.4985, 0.8325, 0.0554], ["Si", 0.4983, 0.3315, 0.0551], ["Si", 0.6656, 0.665, 0.0567], ["Si", 0.8336, 1.0, 0.0563], ["Si", 0.6656, 0.1658, 0.0553], ["Si", 0.8334, 0.4993, 0.0562], ["Si", 0.0002, 0.8334, 0.0563], ["Si", 0.0002, 0.334, 0.0554], ["C", 0.1667, 0.5, 0.0696], ["C", 0.3333, 0.8333, 0.0696], ["C", 0.1667, 1.0, 0.0696], ["C", 0.3333, 0.3333, 0.0696], ["C", 0.5, 0.6667, 0.0696], ["C", 0.5, 0.1667, 0.0696], ["C", 0.6667, 0.5, 0.0696], ["C", 0.8333, 0.8333, 0.0696], ["C", 0.6667, 1.0, 0.0696], ["C", 0.8333, 0.3333, 0.0696], ["C", 0.0, 0.6667, 0.0696], ["C", 0.0, 0.1667, 0.0696], ["Si", 0.1667, 0.5, 0.1116], ["Si", 0.3333, 0.8333, 0.1116], ["Si", 0.1667, 1.0, 0.1116], ["Si", 0.3333, 0.3333, 0.1116], ["Si", 0.5, 0.6667, 0.1116], ["Si", 0.5, 0.1667, 0.1116], ["Si", 0.6667, 0.5, 0.1116], ["Si", 0.8333, 0.8333, 0.1116], ["Si", 0.6667, 1.0, 0.1116], ["Si", 0.8333, 0.3333, 0.1116], ["Si", 0.0, 0.6667, 0.1116], ["Si", 0.0, 0.1667, 0.1116], ["C", 0.1667, 0.6667, 0.1256], ["C", 0.3333, 0.0, 0.1256], ["C", 0.1667, 0.1667, 0.1256], ["C", 0.3333, 0.5, 0.1256], ["C", 0.5, 0.8333, 0.1256], ["C", 0.5, 0.3333, 0.1256], ["C", 0.6667, 0.6667, 0.1256], ["C", 0.8333, 0.0, 0.1256], ["C", 0.6667, 0.1667, 0.1256], ["C", 0.8333, 0.5, 0.1256], ["C", 0.0, 0.8333, 0.1256], ["C", 0.0, 0.3333, 0.1256], ["Si", 0.1667, 0.6667, 0.1675], ["Si", 0.3333, 0.0, 0.1675], ["Si", 0.1667, 0.1667, 0.1675], ["Si", 0.3333, 0.5, 0.1675], ["Si", 0.5, 0.8333, 0.1675], ["Si", 0.5, 0.3333, 0.1675], ["Si", 0.6667, 0.6667, 0.1675], ["Si", 0.8333, 0.0, 0.1675], ["Si", 0.6667, 0.1667, 0.1675], ["Si", 0.8333, 0.5, 0.1675], ["Si", 0.0, 0.8333, 0.1675], ["Si", 0.0, 0.3333, 0.1675], ["C", 1.0, 0.5, 0.1813], ["C", 0.1667, 0.8333, 0.1813], ["C", 0.0, 0.0, 0.1813], ["C", 0.1667, 0.3333, 0.1813], ["C", 0.3333, 0.6667, 0.1813], ["C", 0.3333, 0.1667, 0.1813], ["C", 0.5, 0.5, 0.1813], ["C", 0.6667, 0.8333, 0.1813], ["C", 0.5, 1.0, 0.1813], ["C", 0.6667, 0.3333, 0.1813], ["C", 0.8333, 0.6667, 0.1813], ["C", 0.8333, 0.1667, 0.1813], ["Si", 1.0, 0.5, 0.2233], ["Si", 0.1667, 0.8333, 0.2233], ["Si", 0.0, 0.0, 0.2233], ["Si", 0.1667, 0.3333, 0.2233], ["Si", 0.3333, 0.6667, 0.2233], ["Si", 0.3333, 0.1667, 0.2233], ["Si", 0.5, 0.5, 0.2233], ["Si", 0.6667, 0.8333, 0.2233], ["Si", 0.5, 1.0, 0.2233], ["Si", 0.6667, 0.3333, 0.2233], ["Si", 0.8333, 0.6667, 0.2233], ["Si", 0.8333, 0.1667, 0.2233], ["C", 0.1667, 0.6667, 0.2372], ["C", 0.3333, 0.0, 0.2372], ["C", 0.1667, 0.1667, 0.2372], ["C", 0.3333, 0.5, 0.2372], ["C", 0.5, 0.8333, 0.2372], ["C", 0.5, 0.3333, 0.2372], ["C", 0.6667, 0.6667, 0.2372], ["C", 0.8333, 0.0, 0.2372], ["C", 0.6667, 0.1667, 0.2372], ["C", 0.8333, 0.5, 0.2372], ["C", 0.0, 0.8333, 0.2372], ["C", 0.0, 0.3333, 0.2372], ["H", 0.1667, 0.6667, 0.261], ["H", 0.3333, 0.0, 0.261], ["H", 0.1667, 0.1667, 0.261], ["H", 0.3333, 0.5, 0.261], ["H", 0.5, 0.8333, 0.261], ["H", 0.5, 0.3333, 0.261], ["H", 0.6667, 0.6667, 0.261], ["H", 0.8333, 0.0, 0.261], ["H", 0.6667, 0.1667, 0.261], ["H", 0.8333, 0.5, 0.261], ["H", 0.0, 0.8333, 0.261], ["H", 0.0, 0.3333, 0.261], ["Si", 0.2583, 0.4919, 0.9409], ["Si", 0.5112, 0.7253, 0.7844], ["O", 0.1604, 0.3895, 0.747], ["O", 0.591, 0.6357, 0.6909], ["O", 0.965, 0.1543, 0.9181], ["N", 0.2146, 0.5442, 0.699], ["N", 0.1258, 0.9822, 0.9093], ["N", 0.9237, 0.7514, 0.7763], ["O", 0.4876, 0.9844, 0.9615], ["N", 0.6839, 0.1832, 0.9217], ["Si", 0.2022, 0.869, 0.8963], ["Si", 0.5475, 0.5189, 0.9279], ["N", 0.591, 0.7532, 0.8728], ["O", 0.1341, 0.4912, 0.9198], ["O", 0.3616, 0.6266, 0.7674], ["O", 0.6577, 0.7247, 0.7737], ["O", 0.7378, 0.6559, 0.8346], ["O", 0.3293, 0.6376, 0.9621], ["O", 0.6688, 0.305, 0.6414], ["Si", 0.4917, 0.0241, 0.8676], ["O", 0.9213, 0.53, 0.8272], ["Si", 0.553, 0.0146, 0.8038], ["O", 0.4806, 0.1715, 0.8697], ["O", 0.8736, 0.9705, 0.878], ["O", 0.8337, 0.1092, 0.7598], ["O", 0.715, 0.0538, 0.8132], ["Si", 0.024, 0.9057, 0.7137], ["O", 0.6718, 0.319, 0.7408], ["O", 0.2168, 0.2697, 0.8149], ["Si", 0.6049, 0.6811, 0.8436], ["Si", 0.0313, 0.5579, 0.9287], ["O", 0.848, 0.6413, 0.6453], ["O", 0.9871, 0.4981, 0.6437], ["N", 0.5362, 0.3597, 0.6956], ["O", 0.6784, 0.8154, 0.9679], ["O", 0.1057, 0.7178, 0.9142], ["Si", 0.2757, 0.4376, 0.7188], ["N", 0.3951, 0.9396, 0.9007], ["O", 0.1841, 0.8067, 0.7968], ["Si", 0.7952, 0.7854, 0.9513], ["N", 0.3732, 0.4793, 0.915], ["O", 0.1491, 0.3636, 0.6408], ["N", 0.5865, 0.3918, 0.912], ["O", 0.5196, 0.0196, 0.6425], ["Si", 0.9837, 0.9383, 0.7726], ["N", 0.9608, 0.98, 0.7384], ["N", 0.7265, 0.8741, 0.6531], ["Si", 0.5397, 0.0023, 0.9268], ["N", 0.1117, 0.6223, 0.7485], ["O", 0.1651, 0.0338, 0.7765], ["N", 0.426, 0.958, 0.8321], ["Si", 0.8075, 0.1218, 0.9306], ["N", 0.6517, 0.159, 0.6935], ["O", 0.3355, 0.6367, 0.6453], ["O", 0.696, 0.6807, 0.9236], ["O", 0.1564, 0.0191, 0.6932], ["Si", 0.8712, 0.1215, 0.7976], ["Si", 0.666, 0.3105, 0.7045], ["Si", 0.72, 0.7986, 0.6873], ["O", 0.8426, 0.1642, 0.9651], ["O", 0.8272, 0.6662, 0.9671], ["Si", 0.842, 0.0337, 0.7279], ["O", 0.5109, 0.4986, 0.9634], ["O", 0.4489, 0.411, 0.8645], ["O", 0.8797, 0.8073, 0.6935], ["Si", 0.7411, 0.6294, 0.7699], ["O", 0.8192, 0.458, 0.6926], ["N", 0.327, 0.1772, 0.6467], ["Si", 0.1298, 0.305, 0.8411], ["O", 0.566, 0.1614, 0.789], ["N", 0.6912, 0.473, 0.7911], ["O", 0.4283, 0.48, 0.735], ["O", 0.1826, 0.353, 0.9633], ["O", 0.2053, 0.0268, 0.8312], ["N", 0.6726, 0.9498, 0.9207], ["Si", 0.2495, 0.4868, 0.6647], ["Si", 0.5673, 0.5113, 0.7146], ["O", 0.6822, 0.3543, 0.9644], ["Si", 0.7063, 0.3488, 0.9291], ["Si", 0.124, 0.6228, 0.7112], ["Si", 0.9132, 0.5626, 0.6661], ["O", 0.8676, 0.4648, 0.9168], ["O", 0.1592, 0.8563, 0.9637], ["Si", 0.4152, 0.3335, 0.6677], ["O", 0.1092, 0.8418, 0.734], ["N", 0.8185, 0.1607, 0.6433], ["Si", 0.0288, 0.0783, 0.8946], ["O", 0.1642, 0.8868, 0.6432], ["O", 0.5149, 0.8788, 0.7818], ["Si", 0.9618, 0.4175, 0.8112], ["N", 0.017, 0.0385, 0.6447], ["O", 0.2756, 0.1298, 0.9622], ["N", 0.9599, 0.0259, 0.8021], ["N", 0.9648, 0.9498, 0.9602], ["Si", 0.5483, 0.3413, 0.8755], ["O", 0.485, 0.4655, 0.643], ["O", 0.6473, 0.0317, 0.8685], ["Si", 0.1337, 0.9827, 0.9479], ["Si", 0.149, 0.1006, 0.8078], ["Si", 0.6632, 0.1578, 0.6577], ["Si", 0.7609, 0.5183, 0.8267], ["Si", 0.8761, 0.0553, 0.6601], ["O", 0.6841, 0.405, 0.853], ["Si", 0.2434, 0.8964, 0.8287], ["O", 0.126, 0.5154, 0.799], ["O", 0.1762, 0.8223, 0.8611], ["O", 0.9118, 0.1094, 0.6952], ["Si", 0.6976, 0.9197, 0.8842], ["Si", 0.1653, 0.0296, 0.6578], ["O", 0.709, 0.5787, 0.7357], ["Si", 0.6856, 0.319, 0.7754], ["O", 0.8453, 0.3419, 0.7845], ["O", 0.6979, 0.888, 0.7153], ["N", 0.2969, 0.3783, 0.6852], ["O", 0.494, 0.656, 0.8173], ["Si", 0.1896, 0.5323, 0.7665], ["N", 0.1493, 0.2263, 0.874], ["O", 0.2402, 0.467, 0.8553], ["N", 0.9707, 0.2706, 0.8238], ["Si", 0.3037, 0.4006, 0.8809], ["O", 0.0563, 0.6778, 0.6868], ["O", 0.013, 0.5339, 0.9644], ["Si", 0.0851, 0.7564, 0.7661]]}, "definitions": "The barrier for holes is the channel's valence edge less the insulator's, and that for electrons is the insulator's conduction edge less the channel's. By our own rule, the glass's valence edge passes over one filled level for every 20 anions, which in oxides usually puts it 0.2 to 0.7 eV under the highest, and with nitrogen can put it further. Its conduction edge passes over up to as many empty levels that are spread over fewer than ten atoms.", "run_times": ["r²SCAN and HSE06 on the channel's crystal (8 atoms): 8 s on 16 vCPUs (Intel Xeon).", "melt, quench and vibrations of the glass with PET-MAD, 6 runs (118 atoms): 2,823 to 2,901 s each on 4 vCPUs (AMD EPYC).", "r²SCAN relaxation of the glass in the DFT code, 6 runs (118 atoms): 81 to 374 s each on 16 vCPUs (AMD EPYC, Intel Xeon).", "levels of the glass in the DFT code, once with HSE06 and twice with dielectric-dependent PBE0, 6 runs (118 atoms): 159 to 203 s each on 16 vCPUs (AMD EPYC).", "melt and quench of the insulator on the channel with PET-MAD, 10 runs (291 atoms): 828 to 2,012 s each on 16 vCPUs (AMD EPYC, Intel Xeon).", "r²SCAN relaxation of the stack in the DFT code, 10 runs (387 atoms): 128 to 334 s each on 16 vCPUs (AMD EPYC, Intel Xeon)."]}